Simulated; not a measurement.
{"formula": "Mn2SnO4", "space_group": "Imma", "property": "quasiparticle band gap", "method": {"name": "G₀W₀ from r²SCAN, without phonons or spin–orbit coupling", "program": "VASP 6.6.1", "known_error": "In our tests on 16 magnetic insulators of 3d metals, G₀W₀ from r²SCAN missed the measured gap, mostly an optical one, by 0.35 eV on average and by 1.1 at worst, and was usually too narrow, but in one more, which r²SCAN leaves nearly without a gap, it was 2.3 eV too narrow."}, "notes": ["The remaining notes are on the crystal's structure and ground state.", "In our tests on oxides of divalent Mn or Ni, the gap in r²SCAN with a U was mostly too narrow, by up to 1.8 eV.", "r²SCAN+U can choose the wrong magnetic order, or give one to a crystal that really has none."], "structure": {"cell": {"a": 6.212, "b": 6.318, "c": 8.986}, "sites": [["Mn", "4c", 0.25, 0.25, 0.25], ["Mn", "4e", 0, 0.25, 0.6401], ["Sn", "4a", 0, 0, 0], ["O", "8h", 0, 0.0138, 0.2268], ["O", "8i", 0.2257, 0.25, 0.0011]], "relaxed_in": "r²SCAN+U (U = 1.7 eV on Mn)", "starting_structure": "a calculated one from the Alexandria database"}, "values": {"band_gap_eV": null}, "ground_state": {"method": "r²SCAN+U", "program": "our DFT code", "energy_above_hull_meV_per_atom": 0, "band_gap_eV": 0.4, "band_gap_with_spin_orbit_eV": 0.4, "magnetic_order": "ferrimagnetic"}, "notes_on_the_results": {"notes": ["G₀W₀ gives no result, since VASP's run in r²SCAN ended with no gap, and so would screen the crystal as a metal."]}, "run_times": {"this_property": ["VASP, ground state for G₀W₀, unfinished (14 atoms, 2×2×2 k-mesh): 2.8 min on 16 vCPUs (AMD EPYC)."]}}